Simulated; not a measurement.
{"material": "amorphous SiO₂ on SiGe₃", "family": "amorphous insulators on silicon, germanium and other cubic channels", "design": {"channel": "SiGe3", "host": "Si", "guest": "Si", "share": 0.5, "nitrogen": 0}, "what": "one periodic stack of amorphous SiO₂ and SiGe₃(001), with two interfaces", "formula": "Ge64O108Si70", "method": "A stack is periodic, with two abrupt interfaces on SiGe₃(001), and has no native oxide, interlayer, hydrogen or fixed charge. The insulator has just enough extra anions to take the electrons of the faces' cut bonds. The channel is an unstrained, ordered cell of eight atoms, and not a random alloy. The insulator was melted and quenched between the faces by the learned potential PET-MAD, with every mass set to 25 u, under restraints that keep the channel whole, its back bonds free of anions, the anions apart and the film unpolarised. Then r²SCAN relaxed it for up to about eight steps at one k-point, with the channel's inner planes held, and lined up the two sides by the potentials at their atoms. The insulator's edges are medians over 6 cells of the glass alone, which PET-MAD quenched and r²SCAN relaxed. They are from PBE0 with 1/ε∞ of exact exchange, in one snapshot of PET-MAD's zero-point and 300 K vibrations. The channel's edges are HSE06's at r²SCAN's lattice, with the valence edge raised as spin–orbit coupling raises r²SCAN's. The code is our DFT code, but for the channel's lattice and spin–orbit shift and the glass's ε∞, which are VASP's.", "check_against_measurements": {"summary": "This method failed its check, against internal photoemission from one group on 12 channels and photoemission from seven groups on silicon. Between channels, a change in the insulator's conduction edge over the channel's valence edge was 0.68 eV off (root mean square), where 0.5 was allowed and predicting no change gives 0.70. A change of insulator was 0.69 eV off for electrons, against 0.64, and 0.87 for holes, against 0.92. Without silica, both were about twice as far off as predicting no change. Against internal photoemission, the conduction edges of insulators other than silica lay 0.5 eV too low on silicon, on average, and 0.5 eV too high on germanium. Barriers for holes were 0.7 eV too high on average, and Al₂O₃'s and HfO₂'s on silicon 0.9 to 2.3 eV too high. Nine of the alloy channels weren't compared, SiGe among them. The channel's gap, which the barrier for electrons subtracts, is unchecked, as are the density, the permittivity and the bonds.", "properties": {}}, "caveats": ["The potential feels no long-range field, and it sets where the ions near the interface end up, and so the interface's dipole. Melting eight pairs again in r²SCAN moved their mean barriers by up to 0.7 eV, and the standard errors leave that out.", "A stack has a gap if r²SCAN gives it over 0.3 eV at its one k-point. The others are averaged in, and the mean is unsound if they are the majority.", "By our own rule, a cell is partly crystallised if its cations' strongest Bragg peak is over half a perfect crystal's. Glassy ones have 0.15 to 0.4 of it, and some lie between.", "The hybrid's gaps of these glasses can miss those of real films by about 2 eV either way. Silica's is 9.9 eV against a measured 8.9 (Afanas'ev and Stesmans, 2000)."], "this_stack": {"electron_barrier_ev": 3.96, "hole_barrier_ev": 5.052, "r2scan_gap_at_one_k_point_ev": 1.273}, "mean_of_all_stacks": {"electron_barrier_ev": 3.938, "hole_barrier_ev": 5.075, "percent_with_a_gap": 80.0}, "partly_crystallised": false, "strongest_bragg_peak_of_the_cations": 0.158, "mean_atom_of_the_channel_faces": {"bonds_to_insulator_anions": 1.938, "bonds_to_insulator_cations": 0.0, "bonds_along_the_face": 0.125, "share_with_under_four_bonds": 0.0}, "largest_force_left_ev_angstrom": 0.111, "quench_ps": 13.8, "structure_from_learned_potential": {"lattice_angstrom": [[11.229, 0.0, 0.0], [0.0, 11.229, 0.0], [0.0, 0.0, 32.451]], "sites_fractional": [["Ge", 0.9927, 0.9807, 0.4282], ["Ge", 0.2783, 0.3369, 0.4475], ["Ge", 0.9608, 0.4419, 0.4261], ["Ge", 0.2742, 0.764, 0.4244], ["Ge", 0.4827, 0.9631, 0.4305], ["Ge", 0.8014, 0.2815, 0.4367], ["Ge", 0.5, 0.4999, 0.4411], ["Ge", 0.7792, 0.7765, 0.4323], ["Ge", 0.3582, 0.0981, 0.3891], ["Ge", 0.3927, 0.6215, 0.388], ["Ge", 0.8772, 0.1265, 0.3897], ["Ge", 0.8697, 0.6139, 0.3908], ["Si", 0.1407, 0.3804, 0.3895], ["Si", 0.1269, 0.8704, 0.385], ["Si", 0.6263, 0.3675, 0.3973], ["Si", 0.6366, 0.8782, 0.3885], ["Si", 0.2414, 0.9899, 0.3419], ["Si", 0.2547, 0.505, 0.3464], ["Si", 0.7513, 0.005, 0.3464], ["Si", 0.7391, 0.4934, 0.3488], ["Ge", 0.0106, 0.2511, 0.3475], ["Ge", 0.9971, 0.7419, 0.347], ["Ge", 0.4948, 0.2461, 0.3514], ["Ge", 0.5096, 0.755, 0.3459], ["Ge", 0.1264, 0.1236, 0.3028], ["Ge", 0.3736, 0.3764, 0.3028], ["Ge", 0.1264, 0.6236, 0.3028], ["Ge", 0.3736, 0.8764, 0.3028], ["Ge", 0.6264, 0.1236, 0.3028], ["Ge", 0.8736, 0.3764, 0.3028], ["Ge", 0.6264, 0.6236, 0.3028], ["Ge", 0.8736, 0.8764, 0.3028], ["Ge", 0.0014, 0.9986, 0.2586], ["Ge", 0.2486, 0.2514, 0.2586], ["Ge", 0.0014, 0.4986, 0.2586], ["Ge", 0.2486, 0.7514, 0.2586], ["Ge", 0.5014, 0.9986, 0.2586], ["Ge", 0.7486, 0.2514, 0.2586], ["Ge", 0.5014, 0.4986, 0.2586], ["Ge", 0.7486, 0.7514, 0.2586], ["Ge", 0.3736, 0.1236, 0.2153], ["Ge", 0.3736, 0.6236, 0.2153], ["Ge", 0.8736, 0.1236, 0.2153], ["Ge", 0.8736, 0.6236, 0.2153], ["Si", 0.1264, 0.3764, 0.2153], ["Si", 0.1264, 0.8764, 0.2153], ["Si", 0.6264, 0.3764, 0.2153], ["Si", 0.6264, 0.8764, 0.2153], ["Si", 0.2486, 0.9986, 0.173], ["Si", 0.2486, 0.4986, 0.173], ["Si", 0.7486, 0.9986, 0.173], ["Si", 0.7486, 0.4986, 0.173], ["Ge", 0.0014, 0.2514, 0.173], ["Ge", 0.0014, 0.7514, 0.173], ["Ge", 0.5014, 0.2514, 0.173], ["Ge", 0.5014, 0.7514, 0.173], ["Ge", 0.1264, 0.1236, 0.1298], ["Ge", 0.3736, 0.3764, 0.1298], ["Ge", 0.1264, 0.6236, 0.1298], ["Ge", 0.3736, 0.8764, 0.1298], ["Ge", 0.6264, 0.1236, 0.1298], ["Ge", 0.8736, 0.3764, 0.1298], ["Ge", 0.6264, 0.6236, 0.1298], ["Ge", 0.8736, 0.8764, 0.1298], ["Ge", 0.9977, 0.0027, 0.0817], ["Ge", 0.2531, 0.2481, 0.0833], ["Ge", 0.0033, 0.4959, 0.0892], ["Ge", 0.2462, 0.751, 0.0844], ["Ge", 0.5009, 0.0072, 0.0829], ["Ge", 0.754, 0.2471, 0.0846], ["Ge", 0.5018, 0.5021, 0.0858], ["Ge", 0.7494, 0.7501, 0.0867], ["Ge", 0.3777, 0.1327, 0.0336], ["Ge", 0.3655, 0.612, 0.0415], ["Ge", 0.8652, 0.1203, 0.034], ["Ge", 0.8762, 0.6165, 0.0482], ["Si", 0.1227, 0.3779, 0.0456], ["Si", 0.1258, 0.8792, 0.0393], ["Si", 0.6458, 0.3936, 0.0471], ["Si", 0.6333, 0.8775, 0.0439], ["Si", 0.2592, 0.983, 0.9931], ["Si", 0.2231, 0.501, 0.9982], ["Si", 0.7614, 0.9635, 0.9924], ["Si", 0.7758, 0.4966, 0.9999], ["Ge", 0.9797, 0.2875, 0.9993], ["Ge", 0.0249, 0.7091, 0.0068], ["Ge", 0.538, 0.2748, 0.0013], ["Ge", 0.4676, 0.7811, 0.0104], ["Si", 0.5504, 0.4204, 0.9174], ["Si", 0.8166, 0.9911, 0.794], ["O", 0.0244, 0.2612, 0.6027], ["O", 0.39, 0.3741, 0.6433], ["O", 0.0963, 0.371, 0.8897], ["O", 0.0723, 0.7458, 0.7468], ["O", 0.6029, 0.3695, 0.6674], ["Si", 0.6519, 0.1244, 0.935], ["O", 0.5002, 0.148, 0.6109], ["O", 0.2078, 0.6188, 0.5391], ["O", 0.8414, 0.0076, 0.8426], ["O", 0.1796, 0.985, 0.8655], ["Si", 0.3712, 0.8566, 0.6106], ["O", 0.0784, 0.2513, 0.9572], ["O", 0.6769, 0.1725, 0.5553], ["Si", 0.4099, 0.85, 0.7734], ["Si", 0.5897, 0.4607, 0.795], ["O", 0.5234, 0.7906, 0.7966], ["O", 0.422, 0.1619, 0.8462], ["Si", 0.8727, 0.8216, 0.6051], ["Si", 0.5203, 0.4129, 0.6298], ["Si", 0.6202, 0.7851, 0.5866], ["O", 0.8751, 0.4032, 0.9814], ["O", 0.5592, 0.358, 0.5855], ["O", 0.8104, 0.3092, 0.6421], ["Si", 0.9296, 0.9891, 0.6727], ["Si", 0.8063, 0.2182, 0.5399], ["O", 0.1207, 0.0495, 0.5688], ["O", 0.6184, 0.106, 0.7248], ["O", 0.5322, 0.5612, 0.9126], ["O", 0.1155, 0.6203, 0.6131], ["Si", 0.1747, 0.3207, 0.9282], ["Si", 0.5051, 0.6704, 0.6535], ["Si", 0.1849, 0.1224, 0.4693], ["O", 0.6646, 0.9937, 0.9563], ["O", 0.9947, 0.4634, 0.4784], ["O", 0.9947, 0.8631, 0.5821], ["O", 0.8038, 0.2379, 0.4902], ["Si", 0.7605, 0.4655, 0.8696], ["O", 0.4235, 0.1556, 0.7668], ["Si", 0.3852, 0.1193, 0.6398], ["O", 0.869, 0.8742, 0.6515], ["O", 0.9899, 0.0609, 0.6353], ["O", 0.5496, 0.3234, 0.7994], ["O", 0.8769, 0.4017, 0.8511], ["Si", 0.8847, 0.095, 0.8791], ["O", 0.7694, 0.5144, 0.6913], ["Si", 0.2021, 0.4251, 0.7165], ["O", 0.4074, 0.2373, 0.4532], ["O", 0.7065, 0.744, 0.479], ["O", 0.5167, 0.1425, 0.9174], ["O", 0.6675, 0.7513, 0.9069], ["O", 0.896, 0.5949, 0.7529], ["O", 0.8725, 0.9, 0.9688], ["Si", 0.1264, 0.9044, 0.5662], ["Si", 0.1391, 0.711, 0.5078], ["O", 0.1779, 0.3884, 0.669], ["O", 0.6912, 0.3924, 0.9063], ["O", 0.0185, 0.4934, 0.5545], ["Si", 0.4121, 0.6041, 0.7402], ["O", 0.8018, 0.5556, 0.5165], ["O", 0.3847, 0.8516, 0.4498], ["O", 0.6907, 0.9291, 0.7836], ["O", 0.2214, 0.1246, 0.4196], ["Si", 0.6644, 0.7879, 0.788], ["O", 0.6645, 0.2137, 0.974], ["O", 0.3238, 0.5007, 0.7235], ["O", 0.9061, 0.8959, 0.7736], ["O", 0.3662, 0.8881, 0.9895], ["O", 0.6247, 0.6794, 0.5519], ["O", 0.0999, 0.5123, 0.733], ["O", 0.8812, 0.8111, 0.8897], ["O", 0.3854, 0.7451, 0.6422], ["O", 0.5159, 0.554, 0.6248], ["O", 0.9973, 0.6797, 0.5078], ["Si", 0.6083, 0.6575, 0.9384], ["Si", 0.4778, 0.0826, 0.7286], ["Si", 0.4309, 0.2451, 0.805], ["O", 0.4483, 0.9418, 0.7365], ["Si", 0.7556, 0.1461, 0.727], ["O", 0.3602, 0.4611, 0.4648], ["O", 0.3172, 0.3346, 0.8072], ["O", 0.2068, 0.0228, 0.948], ["O", 0.4148, 0.137, 0.688], ["Si", 0.1467, 0.5351, 0.5741], ["O", 0.7647, 0.1371, 0.9036], ["O", 0.8147, 0.12, 0.7719], ["O", 0.9903, 0.6524, 0.6803], ["O", 0.2374, 0.4278, 0.9549], ["O", 0.8275, 0.0688, 0.6935], ["O", 0.1451, 0.6183, 0.99], ["O", 0.4579, 0.205, 0.5333], ["Si", 0.5503, 0.2197, 0.5714], ["Si", 0.0337, 0.883, 0.7517], ["O", 0.1916, 0.3015, 0.7423], ["O", 0.2411, 0.849, 0.5896], ["O", 0.6944, 0.4716, 0.7619], ["O", 0.061, 0.0505, 0.4719], ["O", 0.7393, 0.7428, 0.8277], ["O", 0.5, 0.3798, 0.962], ["O", 0.284, 0.2335, 0.9118], ["Si", 0.1917, 0.278, 0.7914], ["O", 0.7685, 0.2865, 0.7186], ["Si", 0.003, 0.333, 0.8533], ["O", 0.0818, 0.8467, 0.9263], ["O", 0.4664, 0.3542, 0.8843], ["O", 0.348, 0.7297, 0.7536], ["Si", 0.6787, 0.6309, 0.5087], ["O", 0.6975, 0.7041, 0.7483], ["O", 0.1461, 0.8502, 0.5203], ["O", 0.9605, 0.1977, 0.8575], ["O", 0.8833, 0.6781, 0.6086], ["O", 0.9855, 0.04, 0.9099], ["O", 0.5166, 0.7371, 0.9624], ["O", 0.3629, 0.9794, 0.6355], ["O", 0.8394, 0.3419, 0.5638], ["O", 0.5025, 0.635, 0.7018], ["O", 0.8145, 0.5905, 0.8848], ["O", 0.6176, 0.7466, 0.6355], ["Si", 0.9457, 0.5463, 0.5152], ["O", 0.654, 0.4974, 0.8376], ["Si", 0.4246, 0.1401, 0.4911], ["Si", 0.2124, 0.9996, 0.8164], ["O", 0.198, 0.1396, 0.8051], ["O", 0.0275, 0.9493, 0.7072], ["Si", 0.2561, 0.343, 0.6302], ["O", 0.7479, 0.8545, 0.5817], ["O", 0.5828, 0.5467, 0.4847], ["O", 0.9014, 0.1191, 0.5569], ["O", 0.8894, 0.8783, 0.4496], ["Si", 0.0106, 0.1208, 0.5905], ["Si", 0.1184, 0.9791, 0.9107], ["O", 0.7009, 0.5826, 0.9684], ["Si", 0.9845, 0.6058, 0.6339], ["Si", 0.9089, 0.3489, 0.6081], ["O", 0.2682, 0.1979, 0.6256], ["O", 0.1766, 0.264, 0.4819], ["Si", 0.9423, 0.8155, 0.9345], ["O", 0.9526, 0.468, 0.6301], ["O", 0.2973, 0.069, 0.4951], ["O", 0.1928, 0.6893, 0.4626], ["O", 0.077, 0.3443, 0.8108], ["O", 0.2211, 0.4189, 0.5889], ["O", 0.3351, 0.9271, 0.8072], ["O", 0.9463, 0.6916, 0.9588], ["Si", 0.4173, 0.2202, 0.8917], ["Si", 0.7742, 0.7252, 0.8751], ["O", 0.4833, 0.5471, 0.7794], ["Si", 0.7615, 0.5759, 0.7375], ["O", 0.4912, 0.8542, 0.5807], ["Si", 0.7414, 0.3734, 0.6801], ["Si", 0.0162, 0.6258, 0.7282], ["O", 0.123, 0.9396, 0.7843], ["O", 0.5253, 0.0464, 0.475]]}, "structure_after_r2scan": {"lattice_angstrom": [[11.229, 0.0, 0.0], [0.0, 11.229, 0.0], [0.0, 0.0, 32.451]], "sites_fractional": [["Ge", 0.9893, 0.9847, 0.4266], ["Ge", 0.2769, 0.3424, 0.4469], ["Ge", 0.9595, 0.4464, 0.4261], ["Ge", 0.2731, 0.7694, 0.4236], ["Ge", 0.4803, 0.9669, 0.4296], ["Ge", 0.7986, 0.289, 0.4361], ["Ge", 0.4962, 0.5063, 0.4398], ["Ge", 0.7777, 0.7822, 0.4316], ["Ge", 0.3578, 0.1022, 0.3883], ["Ge", 0.3889, 0.626, 0.3872], ["Ge", 0.8744, 0.1313, 0.3895], ["Ge", 0.8691, 0.6183, 0.3911], ["Si", 0.1388, 0.3847, 0.3893], ["Si", 0.1267, 0.8751, 0.3848], ["Si", 0.624, 0.3731, 0.3977], ["Si", 0.6354, 0.8823, 0.3879], ["Si", 0.2422, 0.9922, 0.3415], ["Si", 0.2548, 0.5056, 0.3455], ["Si", 0.7521, 0.0069, 0.3457], ["Si", 0.7401, 0.496, 0.3485], ["Ge", 0.0111, 0.2526, 0.3472], ["Ge", 0.9979, 0.7441, 0.3468], ["Ge", 0.4962, 0.2489, 0.3512], ["Ge", 0.5098, 0.7565, 0.3452], ["Ge", 0.1264, 0.1236, 0.3028], ["Ge", 0.3736, 0.3764, 0.3028], ["Ge", 0.1264, 0.6236, 0.3028], ["Ge", 0.3736, 0.8764, 0.3028], ["Ge", 0.6264, 0.1236, 0.3028], ["Ge", 0.8736, 0.3764, 0.3028], ["Ge", 0.6264, 0.6236, 0.3028], ["Ge", 0.8736, 0.8764, 0.3028], ["Ge", 0.0014, 0.9986, 0.2586], ["Ge", 0.2486, 0.2514, 0.2586], ["Ge", 0.0014, 0.4986, 0.2586], ["Ge", 0.2486, 0.7514, 0.2586], ["Ge", 0.5014, 0.9986, 0.2586], ["Ge", 0.7486, 0.2514, 0.2586], ["Ge", 0.5014, 0.4986, 0.2586], ["Ge", 0.7486, 0.7514, 0.2586], ["Ge", 0.3736, 0.1236, 0.2153], ["Ge", 0.3736, 0.6236, 0.2153], ["Ge", 0.8736, 0.1236, 0.2153], ["Ge", 0.8736, 0.6236, 0.2153], ["Si", 0.1264, 0.3764, 0.2153], ["Si", 0.1264, 0.8764, 0.2153], ["Si", 0.6264, 0.3764, 0.2153], ["Si", 0.6264, 0.8764, 0.2153], ["Si", 0.2486, 0.9986, 0.173], ["Si", 0.2486, 0.4986, 0.173], ["Si", 0.7486, 0.9986, 0.173], ["Si", 0.7486, 0.4986, 0.173], ["Ge", 0.0014, 0.2514, 0.173], ["Ge", 0.0014, 0.7514, 0.173], ["Ge", 0.5014, 0.2514, 0.173], ["Ge", 0.5014, 0.7514, 0.173], ["Ge", 0.1264, 0.1236, 0.1298], ["Ge", 0.3736, 0.3764, 0.1298], ["Ge", 0.1264, 0.6236, 0.1298], ["Ge", 0.3736, 0.8764, 0.1298], ["Ge", 0.6264, 0.1236, 0.1298], ["Ge", 0.8736, 0.3764, 0.1298], ["Ge", 0.6264, 0.6236, 0.1298], ["Ge", 0.8736, 0.8764, 0.1298], ["Ge", 0.9968, 0.0031, 0.082], ["Ge", 0.253, 0.2479, 0.0833], ["Ge", 0.0011, 0.4982, 0.0897], ["Ge", 0.2424, 0.752, 0.0853], ["Ge", 0.4994, 0.008, 0.0822], ["Ge", 0.7526, 0.247, 0.0852], ["Ge", 0.4993, 0.5029, 0.0862], ["Ge", 0.7472, 0.7511, 0.0872], ["Ge", 0.3744, 0.1326, 0.0316], ["Ge", 0.3592, 0.6132, 0.0429], ["Ge", 0.8634, 0.1217, 0.0345], ["Ge", 0.8729, 0.6182, 0.0481], ["Si", 0.121, 0.3789, 0.0466], ["Si", 0.1242, 0.8795, 0.0388], ["Si", 0.6408, 0.3901, 0.0474], ["Si", 0.6298, 0.8747, 0.0431], ["Si", 0.259, 0.9803, 0.992], ["Si", 0.2166, 0.504, 0.9993], ["Si", 0.7569, 0.9681, 0.9938], ["Si", 0.7724, 0.4918, 0.0019], ["Ge", 0.9793, 0.2872, 0.0011], ["Ge", 0.0201, 0.7123, 0.0064], ["Ge", 0.5364, 0.2737, 0.9999], ["Ge", 0.4614, 0.7785, 0.0109], ["Si", 0.5537, 0.4149, 0.9156], ["Si", 0.7963, 0.9988, 0.79], ["O", 0.0176, 0.278, 0.6007], ["O", 0.382, 0.3823, 0.6428], ["O", 0.0925, 0.3716, 0.8918], ["O", 0.0632, 0.7656, 0.7452], ["O", 0.603, 0.4085, 0.654], ["Si", 0.6433, 0.1171, 0.9342], ["O", 0.4922, 0.1707, 0.6121], ["O", 0.199, 0.6329, 0.5387], ["O", 0.8452, 0.016, 0.8365], ["O", 0.1776, 0.9925, 0.8646], ["Si", 0.3588, 0.8716, 0.608], ["O", 0.0783, 0.2499, 0.959], ["O", 0.6638, 0.1892, 0.5549], ["Si", 0.3891, 0.8434, 0.7693], ["Si", 0.5913, 0.4577, 0.7944], ["O", 0.5007, 0.7936, 0.7958], ["O", 0.4138, 0.1609, 0.8449], ["Si", 0.8626, 0.8402, 0.6038], ["Si", 0.4998, 0.4348, 0.6217], ["Si", 0.6097, 0.7942, 0.585], ["O", 0.8725, 0.4004, 0.983], ["O", 0.5295, 0.3752, 0.5774], ["O", 0.8139, 0.3166, 0.6455], ["Si", 0.9281, 0.0099, 0.6708], ["Si", 0.7943, 0.2333, 0.54], ["O", 0.1107, 0.0651, 0.5646], ["O", 0.6072, 0.0762, 0.7148], ["O", 0.5385, 0.5557, 0.9094], ["O", 0.1054, 0.6338, 0.6125], ["Si", 0.1728, 0.3208, 0.9297], ["Si", 0.4848, 0.6809, 0.6497], ["Si", 0.1795, 0.1293, 0.4665], ["O", 0.655, 0.9911, 0.9586], ["O", 0.9869, 0.4656, 0.479], ["O", 0.9826, 0.8804, 0.5793], ["O", 0.7952, 0.2526, 0.4904], ["Si", 0.7578, 0.4728, 0.8696], ["O", 0.4354, 0.1451, 0.7664], ["Si", 0.3743, 0.1351, 0.6387], ["O", 0.8637, 0.8961, 0.6499], ["O", 0.994, 0.0767, 0.6335], ["O", 0.5477, 0.3216, 0.7989], ["O", 0.8849, 0.4304, 0.8514], ["Si", 0.8759, 0.0975, 0.8762], ["O", 0.7622, 0.5196, 0.6941], ["Si", 0.1917, 0.4332, 0.7157], ["O", 0.4049, 0.2412, 0.4527], ["O", 0.7044, 0.7547, 0.4786], ["O", 0.5077, 0.1353, 0.9169], ["O", 0.6532, 0.758, 0.9156], ["O", 0.8936, 0.6099, 0.7528], ["O", 0.8724, 0.9144, 0.9695], ["Si", 0.1146, 0.9194, 0.5628], ["Si", 0.131, 0.7212, 0.5059], ["O", 0.1661, 0.4009, 0.668], ["O", 0.6952, 0.3873, 0.9047], ["O", 0.01, 0.5056, 0.5541], ["Si", 0.4092, 0.5973, 0.737], ["O", 0.7947, 0.5635, 0.5157], ["O", 0.3874, 0.8515, 0.4492], ["O", 0.67, 0.9314, 0.7881], ["O", 0.2177, 0.1337, 0.417], ["Si", 0.6432, 0.7901, 0.7913], ["O", 0.6607, 0.2116, 0.9715], ["O", 0.3221, 0.4907, 0.7227], ["O", 0.8756, 0.9066, 0.7631], ["O", 0.3652, 0.8849, 0.986], ["O", 0.6193, 0.6899, 0.5503], ["O", 0.1014, 0.5333, 0.7322], ["O", 0.8594, 0.8234, 0.8919], ["O", 0.3711, 0.7675, 0.6426], ["O", 0.4729, 0.5739, 0.6165], ["O", 0.9902, 0.6866, 0.5049], ["Si", 0.5988, 0.6473, 0.9413], ["Si", 0.4664, 0.0735, 0.7249], ["Si", 0.43, 0.2403, 0.8029], ["O", 0.4262, 0.9353, 0.7323], ["Si", 0.7305, 0.1481, 0.7213], ["O", 0.3579, 0.4668, 0.4645], ["O", 0.3164, 0.3303, 0.8022], ["O", 0.2002, 0.0201, 0.9475], ["O", 0.3977, 0.1422, 0.6879], ["Si", 0.1376, 0.5491, 0.5733], ["O", 0.752, 0.1203, 0.9012], ["O", 0.7798, 0.1272, 0.7681], ["O", 0.9814, 0.6664, 0.6794], ["O", 0.2362, 0.4269, 0.9568], ["O", 0.8299, 0.0958, 0.6907], ["O", 0.1359, 0.6177, 0.9884], ["O", 0.4414, 0.199, 0.5334], ["Si", 0.5342, 0.2323, 0.5694], ["Si", 0.0138, 0.8994, 0.7499], ["O", 0.1713, 0.3105, 0.7412], ["O", 0.2286, 0.8642, 0.587], ["O", 0.7065, 0.4693, 0.7656], ["O", 0.0545, 0.0605, 0.4696], ["O", 0.7063, 0.7487, 0.8338], ["O", 0.5019, 0.3802, 0.9607], ["O", 0.2811, 0.2349, 0.912], ["Si", 0.1861, 0.2795, 0.7896], ["O", 0.7092, 0.2882, 0.7137], ["Si", 0.9985, 0.3428, 0.8548], ["O", 0.0704, 0.8505, 0.9229], ["O", 0.4683, 0.3478, 0.8834], ["O", 0.3374, 0.7182, 0.7504], ["Si", 0.6735, 0.6408, 0.5073], ["O", 0.685, 0.7023, 0.7535], ["O", 0.134, 0.8613, 0.5175], ["O", 0.9331, 0.2171, 0.8591], ["O", 0.8737, 0.6972, 0.6083], ["O", 0.9822, 0.048, 0.9059], ["O", 0.4904, 0.6976, 0.9665], ["O", 0.3537, 0.997, 0.6308], ["O", 0.8244, 0.3555, 0.5656], ["O", 0.4909, 0.6339, 0.6969], ["O", 0.7947, 0.6002, 0.8883], ["O", 0.6044, 0.748, 0.6331], ["Si", 0.9382, 0.5545, 0.514], ["O", 0.6485, 0.4964, 0.838], ["Si", 0.4175, 0.1401, 0.4894], ["Si", 0.1923, 0.0009, 0.8143], ["O", 0.195, 0.1391, 0.8003], ["O", 0.0241, 0.9701, 0.7062], ["Si", 0.2463, 0.3565, 0.6294], ["O", 0.7346, 0.8697, 0.582], ["O", 0.5787, 0.5575, 0.4827], ["O", 0.8888, 0.1341, 0.5576], ["O", 0.8886, 0.8825, 0.449], ["Si", 0.0044, 0.1371, 0.5884], ["Si", 0.1123, 0.9825, 0.909], ["O", 0.6956, 0.575, 0.9702], ["Si", 0.9738, 0.6219, 0.6327], ["Si", 0.9002, 0.3619, 0.6084], ["O", 0.2558, 0.2116, 0.6248], ["O", 0.1741, 0.2695, 0.4808], ["Si", 0.9322, 0.824, 0.9347], ["O", 0.9373, 0.4855, 0.6288], ["O", 0.29, 0.0695, 0.4914], ["O", 0.1892, 0.6963, 0.4618], ["O", 0.0772, 0.343, 0.8133], ["O", 0.2139, 0.4344, 0.5885], ["O", 0.3011, 0.9159, 0.8001], ["O", 0.9356, 0.7006, 0.9593], ["Si", 0.4125, 0.2169, 0.8908], ["Si", 0.7516, 0.7345, 0.8801], ["O", 0.4886, 0.5433, 0.7749], ["Si", 0.7586, 0.5802, 0.7403], ["O", 0.4802, 0.8626, 0.579], ["Si", 0.726, 0.3856, 0.6773], ["Si", 0.0116, 0.6425, 0.727], ["O", 0.078, 0.954, 0.7897], ["O", 0.5214, 0.0485, 0.4748]]}, "definitions": "The barrier for holes is the channel's valence edge less the insulator's, and that for electrons is the insulator's conduction edge less the channel's. By our own rule, the glass's valence edge passes over one filled level for every 20 anions, which in oxides usually puts it 0.2 to 0.7 eV under the highest, and with nitrogen can put it further. Its conduction edge passes over up to as many empty levels that are spread over fewer than ten atoms.", "run_times": ["r²SCAN and HSE06 on the channel's crystal in our DFT code (8 atoms): 227 s on 16 vCPUs (AMD EPYC).", "melt, quench and vibrations of the glass with PET-MAD, 6 runs (117 atoms): 2,438 to 2,602 s each on 4 vCPUs (AMD EPYC).", "r²SCAN relaxation of the glass in our DFT code, 6 runs (117 atoms): 114 to 294 s each on 16 vCPUs (AMD EPYC, Intel Xeon).", "levels of the glass in our DFT code, once with HSE06 and twice with dielectric-dependent PBE0, 6 runs (117 atoms): 205 to 374 s each on 16 vCPUs (AMD EPYC, Intel Xeon).", "melt and quench of the insulator on the channel with PET-MAD, 10 runs (242 atoms): 993 to 1,383 s each on 16 vCPUs (AMD EPYC).", "r²SCAN relaxation of the stack in our DFT code, 10 runs (242 atoms): 190 to 1,127 s each on 16 vCPUs (AMD EPYC, Intel Xeon)."]}